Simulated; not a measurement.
{"formula": "LaPt2GaAl", "space_group": "P4/nmm", "property": "electric field gradients and quadrupole couplings", "method": {"name": "r²SCAN", "program": "our DFT code", "known_error": "In our tests on 74 crystals, 83 quadrupole couplings of various elements lay typically 10% from the measured ones, and within 25% four times in five, though small ones can be far off."}, "notes": ["The gradients are for atoms at rest. Vzz is the tensor's principal value of largest size. A coupling is the size of eQVzz/h, for the isotope's tabulated quadrupole moment Q (Stone, IAEA, INDC(NDS)-0833, 2021). A site's number counts its element's sites in the structure's order. The gradients are calculated with harder PAW data than usual, which can change the gradients at elements other than Pt by about a tenth.", "Spin–orbit coupling is left out, which can move the gradients at and beside Pt. In our tests it moved some heavy elements' by next to nothing, and Bi's in Bi₂Se₃ by over half."], "caution": "Some of these results are doubtful; see the notes after them.", "structure": {"origin_choice": 2, "cell": {"a": 4.413, "c": 10.037}, "sites": [["La", "2c", 0.25, 0.25, 0.2534], ["Pt", "2a", 0.75, 0.25, 0], ["Pt", "2c", 0.25, 0.25, 0.6326], ["Ga", "2b", 0.75, 0.25, 0.5], ["Al", "2c", 0.25, 0.25, 0.8787]], "relaxed_in": "r²SCAN", "starting_structure": "a calculated one from the Open Quantum Materials Database"}, "values": {"sites": {"La": {"Vzz_1e21_V_per_m2": 5.63, "asymmetry": 0.0, "isotope": "139La", "quadrupole_coupling_size_MHz": 28.0, "highest_NQR_line_MHz": 6.01}, "Ga": {"Vzz_1e21_V_per_m2": -2.0, "asymmetry": 0.0, "isotope": "69Ga", "quadrupole_coupling_size_MHz": 8.25, "highest_NQR_line_MHz": 4.13}, "Al": {"Vzz_1e21_V_per_m2": -1.08, "asymmetry": 0.0, "isotope": "27Al", "quadrupole_coupling_size_MHz": 3.82, "highest_NQR_line_MHz": 1.15}}}, "ground_state": {"method": "r²SCAN", "program": "our DFT code", "energy_above_hull_meV_per_atom": 0, "magnetic_order": "none"}, "notes_on_the_results": {"notes": ["At Pt2, a coarser mesh of k-points changes the gradient by 24%.", "By Löwdin's projections, Pt1's d orbitals hold 9.07 electrons, and dxy + dx²−y² − (dxz + dyz)/2 − dz² is −0.04, with z along the axis of Vzz; Pt2's d orbitals hold 8.99 electrons, and dxy + dx²−y² − (dxz + dyz)/2 − dz² is −0.04, with z along the axis of Vzz. These counts move charge from anions to cations, so they compare only between sites with like neighbours, and to about 0.03 electron. A positive imbalance makes Vzz more positive, but uneven p orbitals, which aren't counted, often outweigh it.", "The gradient at Pt1 and Pt2 is what is left of large parts that cancel. In our repeats of gradients over 0.3 × 10²¹ V/m² that passed our other checks, our DFT code's and VASP's sizes differed by over a quarter at 3 of 36 sites of Pd and 12 of 55 of Pt.", "At La, Ga and Al, a coarser mesh of k-points may change the gradient by up to a quarter, or by 0.04 × 10²¹ V/m² where it is small."]}, "run_times": {"this_property": ["Our DFT code, r²SCAN single point with electric field gradients (10 atoms, 2,028 k-points, 800 eV cutoff): 60 s on 16 vCPUs (AMD EPYC).", "Our DFT code, r²SCAN single point with electric field gradients (10 atoms, 968 k-points, 800 eV cutoff): 1.7 min on 4 vCPUs (AMD EPYC).", "Our DFT code, r²SCAN single point (10 atoms, 432 k-points): 28 s on 4 vCPUs (AMD EPYC).", "Together these used 25 vCPU-minutes."]}}